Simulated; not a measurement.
{"formula": "Zr", "space_group": "P6/mmm", "property": "phonon spectrum", "method": {"name": "harmonic phonons by finite displacements in r²SCAN", "program": "The DFT code for the forces and phonopy 4.13 for the interpolation, with our own scripts for the force constants and sums", "known_error": "In our tests on crystals that r²SCAN makes metals without moments, the entropy at 298 K was typically 2% from the measured one and at worst 13% too low (13 crystals), the highest optical frequency at Γ, without any longitudinal shift, typically 4% and at worst 14% (14), and the zone's boundary wasn't tested."}, "notes": ["The force constants are from frozen waves at 12 distinct wavevectors, on a superlattice that is at least 12 Å across.", "The electrons are smeared by 0.15 eV, which weakens any anomaly that comes from the Fermi surface.", "The sums over the modes are given whether or not the crystal survives to each temperature, and leave out anharmonicity, thermal expansion and the electrons' part.", "The k-points can move a metal's low modes far: in our tests a denser mesh raised one by half in one metal, and made a large imaginary one real in another.", "An instability that the Fermi surface causes between the calculated wavevectors could be missed, as could a weak one to a uniform strain.", "The Debye temperature is that of a Debye spectrum with the same mean frequency, and can lie far from the usual one, which rests on the sound waves.", "The dispersion's lines are in the reciprocal axes of the conventional cell, and run from Γ up to the wave that doubles the primitive cell. A point with * is interpolated, which is least sure for the lowest branches, and can make a real mode imaginary."], "structure": {"cell": {"a": 5.039, "c": 3.157}, "sites": [["Zr", "1a", 0, 0, 0], ["Zr", "2d", "1/3", "2/3", 0.5]], "relaxed_in": "r²SCAN", "starting_structure": "a calculated one from the Materials Cloud three-dimensional crystals database, as copied in the data set Massive Atomic Diversity"}, "values": {"has_imaginary_modes": false, "highest_frequency_cm-1": 210, "optical_frequencies_at_gamma_cm-1": [89, 127, 127, 136, 136, 157], "frequencies_at_zone_boundary_cm-1": {"M": [73, 85, 92, 100, 124, 127, 155, 157, 159], "L": [76, 117, 127, 142, 150, 179, 197, 202, 210], "A": [85, 85, 99, 99, 147, 147, 164, 187, 202]}, "dispersion_cm-1": {"(ζ, 0, 0)": {"ζ = 0": [0, 0, 0, 89, 127, 127, 136, 136, 157], "ζ = 1/8*": [24, 25, 49, 92, 120, 127, 141, 149, 153], "ζ = 1/4": [48, 50, 93, 97, 111, 128, 144, 146, 168], "ζ = 3/8*": [68, 70, 98, 103, 125, 130, 132, 153, 171], "ζ = 1/2": [73, 85, 92, 100, 124, 127, 155, 157, 159]}, "(ζ, ζ, 0)": {"ζ = 0": [0, 0, 0, 89, 127, 127, 136, 136, 157], "ζ = 1/6*": [56, 61, 98, 105, 115, 117, 140, 159, 164], "ζ = 1/4": [81, 85, 100, 107, 113, 127, 142, 165, 166], "ζ = 1/3*": [97, 97, 99, 99, 109, 119, 159, 159, 167], "ζ = 1/2": [73, 85, 92, 100, 124, 127, 155, 157, 159]}, "(0, 0, ζ)": {"ζ = 0": [0, 0, 0, 89, 127, 127, 136, 136, 157], "ζ = 1/8*": [31, 31, 71, 109, 119, 119, 138, 138, 161], "ζ = 1/4": [59, 59, 105, 105, 126, 143, 143, 151, 171], "ζ = 3/8*": [79, 79, 98, 98, 146, 146, 156, 182, 188], "ζ = 1/2": [85, 85, 99, 99, 147, 147, 164, 187, 202]}}, "density_of_states": {"bin_width_cm-1": 20, "percent_of_modes": [0, 1, 2, 7, 11, 21, 12, 16, 19, 9, 2]}, "mean_frequency_cm-1": 133, "debye_temperature_of_the_mean_frequency_K": 256, "widest_gap_cm-1": 0, "zero_point_energy_meV_per_atom": 24.8, "vibrational_free_energy_meV_per_atom": {"50 K": 24, "100 K": 20, "200 K": -3, "298 K": -36, "600 K": -184, "1000 K": -439}, "vibrational_entropy_J_per_K_mol_atoms": {"50 K": 3.9, "100 K": 13.6, "200 K": 28.2, "298 K": 37.6, "600 K": 54.7, "1000 K": 67.4}, "isochoric_heat_capacity_J_per_K_mol_atoms": {"50 K": 9.0, "100 K": 18.4, "200 K": 23.0, "298 K": 24.0, "600 K": 24.7, "1000 K": 24.9}, "isochoric_specific_heat_at_298_K_J_per_g_K": 0.263, "mean_on_site_force_constant_N_per_m": {"Zr": 104}, "rms_displacement_along_one_axis_at_298_K_Å": {"Zr": 0.082}, "rms_displacement_along_one_axis_at_0_K_Å": {"Zr": 0.039}, "rms_displacement_by_axis_at_298_K_Å": {"Zr": {"c": 0.076, "perpendicular to c": 0.085}}}, "measured": ["Measured: Debye temperature 306.1 K (polycrystal, from elastic constants, from ultrasonic speeds at about 7-11 GPa).", "Measured on Zr (α, P63/mmc): heat capacity 6.06 cal/(mol K) (298 K).", "Measured on Zr (hexagonal, P63/mmc): heat capacity 25.2 J/(mol K) (298 K).", "Measured on Zr (α, P63/mmc): standard entropy 38.869 J/(mol K), or 38.869 J/(K·mol of atoms) (298 K).", "Measured on Zr (P63/mmc): standard entropy 39.18 J/(mol K) (298 K).", "Measured on Zr (P63/mmc): standard entropy 39 J/(mol K), or 39 J/(K·mol of atoms) (298 K)."], "ground_state": {"method": "r²SCAN", "program": "dft", "energy_above_hull_meV_per_atom": 0, "magnetic_order": "none"}, "notes_on_the_results": {"notes": ["The zone's boundary is listed only where a wave doubles the cell. The softest mode there moves the atoms mostly perpendicular to c.", "The spectrum has no gap wider than 6 cm⁻¹."]}, "run_times": {"this_property": ["r²SCAN single point (3 atoms, 2,880 k-points): 9 s on 4 vCPUs (AMD EPYC).", "r²SCAN single point, 26 runs: from 18 s (3 atoms, 2,880 k-points) to 1.7 min (12 atoms, 720 k-points) on 16 vCPUs, summing to 27 min.", "phonopy, phonon spectrum and thermal properties from given force constants (3 atoms): 2 s on 4 vCPUs (AMD EPYC).", "phonopy, phonon density of states from given force constants (3 atoms): 1 s on 4 vCPUs (AMD EPYC).", "phonopy, phonon dispersion from given force constants (3 atoms): 1 s on 4 vCPUs (AMD EPYC).", "Together these used 7.2 vCPU-hours."]}}